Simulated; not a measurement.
{"formula": "La3CoIn", "space_group": "R-3c", "property": "magnetic ground state among collinear orders", "method": {"name": "r²SCAN", "program": "dft", "known_error": "On metals of V to Ni other than oxides and halides in our tests, it told rightly whether a magnet has a net moment or is an antiferromagnet in 82 of 96, made strong magnets' net moments 14% too large on average, and gave moments to 13 of 22 that have no magnetic order. Its competing phases and elements may have used any of our builds. Put on one zero, their energies agreed within 0.13 meV per atom in nine of ten, but about one magnetic run in fifty ended in another state."}, "notes": ["r²SCAN puts the magnetic metals Cr, Fe and Co too low in energy beside many of their compounds, so one that has been made can seem unstable, most of all where that element is among its competing phases."], "caution": "Some of these results are doubtful; see the notes after them.", "values": {"magnetic_order": "none", "kind_of_order_is_decided_in_this_method": true, "net_moment_μB_per_formula_unit": 0.0}, "structure": {"cell": {"a": 7.494, "c": 18.347}, "sites": [["La", "18e", 0.4777, 0, 0.25], ["Co", "6b", 0, 0, 0], ["In", "6a", 0, 0, 0.25]], "relaxed_in": "r²SCAN", "starting_structure": "a calculated one from the Open Quantum Materials Database"}, "ground_state": {"method": "r²SCAN", "program": "dft", "energy_above_hull_meV_per_atom": 38}, "notes_on_the_results": {"notes": ["Another structure of this formula, one built by analogy with a form of La₃CoTl, in space group P6_3/mmc, lies 37 meV per atom below the crystal.", "No lower state came from starting with parallel or opposed spins."]}}